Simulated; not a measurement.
{"formula": "C8H11N3O6S", "space_group": "P-1", "property": "electric field gradients and quadrupole couplings", "method": {"name": "r²SCAN+rVV10", "program": "dft", "known_error": "In our tests on 74 crystals, 83 quadrupole couplings of various elements lay typically 10% from the measured ones, and within 25% four times in five, though small ones can be far off."}, "notes": ["The gradients are for atoms at rest. Vzz is the tensor's principal value of largest size. A coupling is the size of eQVzz/h, for the isotope's tabulated quadrupole moment Q (Stone, IAEA, INDC(NDS)-0833, 2021). A site's number counts its element's sites in the structure's order.", "Our tests had no ²H, and no ¹⁴N in a molecule. Where water or a CH₃, NH₃ or NH₄ group turns, a measured coupling is an average, and can be far smaller.", "The remaining notes are on the crystal's structure and ground state.", "In a crystal of molecules, the gap in r²SCAN+rVV10 was typically 35 to 45% narrower than by G₀W₀ in our tests."], "caution": "Some of these results are doubtful; see the notes after them.", "values": {"sites": {"C1": {"Vzz_1e21_V_per_m2": 2.82, "asymmetry": 0.1}, "C2": {"Vzz_1e21_V_per_m2": 2.43, "asymmetry": 0.31}, "C3": {"Vzz_1e21_V_per_m2": -3.67, "asymmetry": 0.24}, "C4": {"Vzz_1e21_V_per_m2": 3.5, "asymmetry": 0.19}, "C5": {"Vzz_1e21_V_per_m2": 1.08, "asymmetry": 0.89}, "C6": {"Vzz_1e21_V_per_m2": 3.4, "asymmetry": 0.84}, "C7": {"Vzz_1e21_V_per_m2": -1.78, "asymmetry": 0.15}, "C8": {"Vzz_1e21_V_per_m2": 3.19, "asymmetry": 0.13}, "H1": {"Vzz_1e21_V_per_m2": 3.04, "asymmetry": 0.21, "isotope": "2H", "quadrupole_coupling_size_MHz": 0.21, "highest_NQR_line_MHz": 0.169}, "H2": {"Vzz_1e21_V_per_m2": 3.42, "asymmetry": 0.19, "isotope": "2H", "quadrupole_coupling_size_MHz": 0.237, "highest_NQR_line_MHz": 0.189}, "H3": {"Vzz_1e21_V_per_m2": 2.81, "asymmetry": 0.08, "isotope": "2H", "quadrupole_coupling_size_MHz": 0.194, "highest_NQR_line_MHz": 0.15}, "H4": {"Vzz_1e21_V_per_m2": 2.63, "asymmetry": 0.19, "isotope": "2H", "quadrupole_coupling_size_MHz": 0.182, "highest_NQR_line_MHz": 0.145}, "H5": {"Vzz_1e21_V_per_m2": 2.74, "asymmetry": 0.06, "isotope": "2H", "quadrupole_coupling_size_MHz": 0.19, "highest_NQR_line_MHz": 0.145}, "H6": {"Vzz_1e21_V_per_m2": 3.61, "asymmetry": 0.18, "isotope": "2H", "quadrupole_coupling_size_MHz": 0.25, "highest_NQR_line_MHz": 0.198}, "H7": {"Vzz_1e21_V_per_m2": 3.26, "asymmetry": 0.2, "isotope": "2H", "quadrupole_coupling_size_MHz": 0.225, "highest_NQR_line_MHz": 0.181}, "H8": {"Vzz_1e21_V_per_m2": 3.2, "asymmetry": 0.21, "isotope": "2H", "quadrupole_coupling_size_MHz": 0.221, "highest_NQR_line_MHz": 0.178}, "H9": {"Vzz_1e21_V_per_m2": 3.31, "asymmetry": 0.21, "isotope": "2H", "quadrupole_coupling_size_MHz": 0.229, "highest_NQR_line_MHz": 0.183}, "H10": {"Vzz_1e21_V_per_m2": 2.87, "asymmetry": 0.04, "isotope": "2H", "quadrupole_coupling_size_MHz": 0.198, "highest_NQR_line_MHz": 0.151}, "H11": {"Vzz_1e21_V_per_m2": 2.76, "asymmetry": 0.09, "isotope": "2H", "quadrupole_coupling_size_MHz": 0.191, "highest_NQR_line_MHz": 0.148}, "O1": {"Vzz_1e21_V_per_m2": 12.0, "asymmetry": 0.04, "isotope": "17O", "quadrupole_coupling_size_MHz": 7.46, "highest_NQR_line_MHz": 2.24}, "O2": {"Vzz_1e21_V_per_m2": 13.5, "asymmetry": 0.61, "isotope": "17O", "quadrupole_coupling_size_MHz": 8.34, "highest_NQR_line_MHz": 2.35}, "O3": {"Vzz_1e21_V_per_m2": -13.1, "asymmetry": 0.29, "isotope": "17O", "quadrupole_coupling_size_MHz": 8.12, "highest_NQR_line_MHz": 2.4}, "O4": {"Vzz_1e21_V_per_m2": 13.0, "asymmetry": 0.23, "isotope": "17O", "quadrupole_coupling_size_MHz": 8.04, "highest_NQR_line_MHz": 2.39}, "O5": {"Vzz_1e21_V_per_m2": 12.3, "asymmetry": 0.1, "isotope": "17O", "quadrupole_coupling_size_MHz": 7.6, "highest_NQR_line_MHz": 2.28}, "O6": {"Vzz_1e21_V_per_m2": 12.6, "asymmetry": 0.1, "isotope": "17O", "quadrupole_coupling_size_MHz": 7.83, "highest_NQR_line_MHz": 2.34}, "N1": {"Vzz_1e21_V_per_m2": -7.57, "asymmetry": 0.45, "Vzz_axis": "at 88° to the line to its nearest atom, an H", "isotope": "14N", "quadrupole_coupling_size_MHz": 3.74, "highest_NQR_line_MHz": 3.23}, "N2": {"Vzz_1e21_V_per_m2": -8.38, "asymmetry": 0.33, "Vzz_axis": "at 89° to the line to its nearest atom, an H", "isotope": "14N", "quadrupole_coupling_size_MHz": 4.14, "highest_NQR_line_MHz": 3.45}, "N3": {"Vzz_1e21_V_per_m2": -8.58, "asymmetry": 0.33, "Vzz_axis": "at 83° to the line to its nearest atom, an H", "isotope": "14N", "quadrupole_coupling_size_MHz": 4.24, "highest_NQR_line_MHz": 3.53}, "S": {"Vzz_1e21_V_per_m2": -1.67, "asymmetry": 0.72, "isotope": "33S", "quadrupole_coupling_size_MHz": 2.8, "highest_NQR_line_MHz": 1.51}}}, "structure": {"cell": {"a": 7.324, "b": 8.744, "c": 10.075, "alpha": 84.84, "beta": 74.42, "gamma": 62.41}, "sites": [["C", "2i", 0.0237, 0.2705, 0.003], ["C", "2i", 0.189, 0.7042, 0.6016], ["C", "2i", 0.2085, 0.5399, 0.5849], ["C", "2i", 0.2267, 0.7956, 0.4875], ["C", "2i", 0.2626, 0.4685, 0.4518], ["C", "2i", 0.2851, 0.2948, 0.4359], ["C", "2i", 0.2827, 0.724, 0.3552], ["C", "2i", 0.2987, 0.5631, 0.3374], ["H", "2i", 0.0419, 0.1129, 0.8571], ["H", "2i", 0.0563, 0.4011, 0.1441], ["H", "2i", 0.1449, 0.7594, 0.7041], ["H", "2i", 0.2004, 0.3383, 0.6646], ["H", "2i", 0.2158, 0.9217, 0.5011], ["H", "2i", 0.2652, 0.5586, 0.8836], ["H", "2i", 0.2821, 0.1135, 0.8561], ["H", "2i", 0.2737, 0.694, 0.9936], ["H", "2i", 0.2901, 0.2821, 0.0173], ["H", "2i", 0.3419, 0.5077, 0.235], ["H", "2i", 0.3565, 0.1222, 0.2982], ["O", "2i", 0.113, 0.969, 0.195], ["O", "2i", 0.1749, 0.4527, 0.6982], ["O", "2i", 0.2578, 0.2074, 0.5351], ["O", "2i", 0.3364, 0.2424, 0.3064], ["O", "2i", 0.4486, 0.7189, 0.0929], ["O", "2i", 0.4422, 0.9276, 0.2405], ["N", "2i", 0.1222, 0.1608, 0.8947], ["N", "2i", 0.1326, 0.3204, 0.0596], ["N", "2i", 0.187, 0.668, 0.9437], ["S", "2i", 0.3228, 0.8441, 0.2103]], "relaxed_in": "r²SCAN+rVV10", "starting_structure": "a measured one from the Crystallography Open Database"}, "ground_state": {"method": "r²SCAN+rVV10", "program": "dft", "energy_above_hull_meV_per_atom": 138, "magnetic_order": "none"}, "notes_on_the_results": {"notes": ["By Löwdin's projections, N1's p orbital along the axis of Vzz holds 1.67 electrons, and the two across it 1.29 each on average; N2's p orbital along the axis of Vzz holds 1.68 electrons, and the two across it 1.29 each on average; N3's p orbital along the axis of Vzz holds 1.70 electrons, and the two across it 1.28 each on average. These counts move charge from anions to cations, so they compare only between sites with like neighbours, and to about 0.03 electron. In our tests such counts followed large changes of a gradient, but not always those of about 10%.", "Where the asymmetry is near 1, Vzz's sign and axis say little.", "The remaining notes are on the crystal's structure and ground state.", "Its volume ends 5% smaller than in the measured structure from which it began. The calculation leaves out thermal and zero-point expansion."]}, "run_times": {"this_property": ["r²SCAN+rVV10 single point with electric field gradients (58 atoms, 75 k-points): 25 s on 16 vCPUs (AMD EPYC).", "r²SCAN+rVV10 single point (58 atoms, 75 k-points): 33 s on 16 vCPUs (AMD EPYC).", "Together these used 15 vCPU-minutes."]}}